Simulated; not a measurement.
{"formula": "Ba2SrCaSb2O", "space_group": "Immm", "property": "effective masses", "method": {"name": "r²SCAN+rVV10 without spin–orbit coupling or phonons, as the bare bands' conductivity masses, averaged over each edge's carriers at 300 K", "program": "The DFT code and BoltzTraP2 26.3.1", "known_error": "In our tests against HSE06 with spin–orbit coupling, r²SCAN's mean masses were 8% off for the electrons of 12 semiconductors and 13% off for the holes of nine, which were mostly too light."}, "notes": ["A carrier's mass is the harmonic mean over directions.", "The distance to the next band is the least at one k-point, among the states within 0.1 eV of the edge.", "Spin–orbit coupling on its heavy atoms can change the masses markedly.", "Coordinates of k are in the reciprocal axes of the conventional cell.", "The remaining notes are on the crystal's structure and ground state.", "Without spin–orbit coupling, a narrow gap in r²SCAN+rVV10 of a compound of Sb, Te, Hg or Tl can be too wide as well as too narrow.", "With spin–orbit coupling a gap in r²SCAN+rVV10 is usually too narrow, so it needn't be nearer the real one than the gap without."], "values": {"electron_mass_mₑ": 0.22, "electron_masses_by_direction_mₑ": {"along a": 0.15, "along b": 0.16, "along c": 1.1}, "electron_density_of_states_mass_mₑ": 0.27, "effective_density_of_conduction_states_at_300_K_per_cm3": 3.6e+18, "conduction_bottom_at": "zone-boundary point k = (0, 0, 1)", "distance_to_the_next_conduction_band_eV": 0.96, "hole_mass_mₑ": 0.27, "hole_masses_by_direction_mₑ": {"along a": 0.11, "along b": 0.49, "along c": 3.1}, "hole_density_of_states_mass_mₑ": 0.5, "effective_density_of_valence_states_at_300_K_per_cm3": 8.8e+18, "valence_top_at": "zone-boundary point k = (0, 0, 1)", "distance_to_the_next_valence_band_eV": 0.18}, "structure": {"cell": {"a": 4.924, "b": 5.021, "c": 17.775}, "sites": [["Ba", "4i", 0, 0, 0.3338], ["Sr", "2b", 0, 0.5, 0.5], ["Ca", "2d", 0.5, 0, 0.5], ["Sb", "4i", 0, 0, 0.1302], ["O", "2c", 0.5, 0.5, 0]], "relaxed_in": "r²SCAN+rVV10", "starting_structure": "a calculated one from the Open Quantum Materials Database"}, "ground_state": {"method": "r²SCAN+rVV10", "program": "dft", "energy_above_hull_meV_per_atom": 9, "magnetic_order": "none"}, "run_times": {"this_property": ["r²SCAN+rVV10 single point with band energies, 2 runs (7 atoms, 100 k-points): 17 s (bands at 50 k-points) and 22 s (bands at 77 k-points) on 4 vCPUs (AMD EPYC).", "r²SCAN+rVV10 single point with band energies, 4 runs (7 atoms, 100 k-points): from 6 s (bands at 142 k-points) to 12 s (bands at 320 k-points) on 16 vCPUs (AMD EPYC), summing to 35 s.", "BoltzTraP2, band interpolation and Boltzmann transport (7 atoms, 4 bands, 495 irreducible k-points): 16 s on 4 vCPUs (AMD EPYC).", "Together these used 13 vCPU-minutes."]}}